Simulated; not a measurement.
{"formula": "CeCo3B2", "space_group": "P6/mmm", "property": "sound speeds, the Debye temperature, and rough estimates of the thermal conductivity", "method": {"name": "Christoffel's equation for sound, starting from the crystal as relaxed in r²SCAN+rVV10", "program": "dft", "run_in": "r²SCAN+rVV10", "by_quantity": ["Debye temperature, longitudinal speed of sound, transverse speed of sound: r²SCAN+rVV10, from the elastic constants"], "in_general": "The elastic constants, from strained cells in the ground state's own method, give the speeds and the Debye temperature. Cahill's model gives the conductivity of a glass, and Slack's formula a rough one for the crystal, with no scattering calculated and the anharmonicity guessed from Poisson's ratio. In our test on 51 measured crystals, with r²SCAN's elastic constants, Slack's was typically off by a factor of 2.6, either way. The ground state's own program gives the stresses. Our own scripts fit the elastic constants to them, and apply the published formulas."}, "values": {"longitudinal_sound_speed_of_a_polycrystal_in_km/s": 6.66, "shear_sound_speed_of_a_polycrystal_in_km/s": 3.87, "Debye_mean_of_the_sound_speeds_in_km/s": 4.29, "highest_sound_speed_in_any_direction_in_km/s": 6.82, "lowest_sound_speed_in_any_direction_in_km/s": 3.42, "acoustic_impedance_of_a_polycrystal_in_MRayl": 57.3, "Debye_temperature_from_the_elastic_constants_in_K": 576, "least_lattice_thermal_conductivity_at_300_K_by_Cahill's_model_in_W/(m_K)": 1.32, "lattice_thermal_conductivity_at_300_K_by_Slack's_formula_in_W/(m_K)": null}, "structure": {"cell": {"a": 5.109, "c": 2.889}, "sites": [["Ce", "1a", 0, 0, 0], ["Co", "3g", 0.5, 0, 0.5], ["B", "2c", "1/3", "2/3", 0]], "relaxed_in": "r²SCAN+rVV10", "starting_structure": "a measured one from the Crystallography Open Database"}, "notes_on_the_results": {"notes": ["Sound, from the elastic constants by the DFT code's r²SCAN+rVV10: in a polycrystal 6.66 km/s lengthwise and 3.87 in shear, from a bulk modulus of 210 GPa, a shear modulus of 129 GPa and a density of 8.61 g/cm³. Its acoustic impedance is 57.3 MRayl.", "The three waves' speeds in km/s are 6.73, 4.07 and 4.06 along a; 6.02, 4.07 and 4.07 along c. Over all directions they range from 3.42 to 6.82.", "Debye temperature: 576 K, from a mean speed of 4.29 km/s, which is over the single crystal's directions and weights the slowest waves most.", "Cahill's model gives 1.32 W/(m K) at 300 K for the conductivity that its lattice would have as a glass, which is roughly the least that it could have.", "In r²SCAN+rVV10 it is a metal, whose electrons carry and scatter heat, so Slack's estimate is left out."]}, "run_times": {"this_calculation": ["r²SCAN+rVV10 relaxation in a fixed cell for the elastic constants, 7 runs (6 atoms, 3,887 k-points, spin-polarised, 3 steps): 2.2 to 6.1 min each on 16 vCPUs, summing to 28 min."]}}